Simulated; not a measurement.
{"formula": "YHfCu2Ga2", "space_group": "P-6m2", "property": "phonon-limited electrical resistivity", "method": {"name": "An attempt at harmonic phonons and their coupling to the electrons by linear response in r²SCAN, without spin–orbit coupling, and then at the Boltzmann equation, whose result our own script scales to the converged plasma energy", "program": "dft", "known_error": "In our tests it gave 0.35 to 1.6 times the measured resistivities of 37 compounds, and typically 0.85 times."}, "notes": ["The DFT code relaxed the crystal again in r²SCAN, where its volume is 0.1% larger and its cell's proportions change by 2%. Linear response gave its harmonic phonons and their coupling to the electrons, on a mesh that stands for a supercell 13 Å wide. The electrons' smearing of 0.4 eV, with which the phonons were calculated, can hide a weak charge-density wave. For the sums over the Fermi surface, the phonons and their coupling were interpolated onto a much denser mesh."], "caution": "Some of these results are doubtful; see the notes after them.", "structure": {"cell": {"a": 4.223, "c": 6.866}, "sites": [["Y", "1a", 0, 0, 0], ["Hf", "1b", 0, 0, 0.5], ["Cu", "2h", "1/3", "2/3", 0.3031], ["Ga", "2i", "2/3", "1/3", 0.2747]], "relaxed_in": "r²SCAN", "starting_structure": "a calculated one from the Open Quantum Materials Database"}, "values": {"resistivity_300K_microohm_cm": null}, "ground_state": {"method": "r²SCAN", "program": "dft", "energy_above_hull_meV_per_atom": 6, "magnetic_order": "ferromagnetic"}, "notes_on_the_results": {"notes": ["No value is given. The ground state has moments, which a run in PBEsol didn't keep, and this calculation is of the crystal without them.", "The run's numbers follow all the same. They may be far off.", "By the Boltzmann equation, phonons give a perfect crystal 83.6 μΩ cm at 300 K, as the inverse of its mean conductivity. It is 68.6 in the plane of a and b, and 148 along c.", "Carriers, in r²SCAN: a plasma energy of 3.32 eV, 0.77 states per eV per atom at the Fermi level, and a root mean square speed of 0.31 × 10⁶ m/s. The plasma energy is a root mean square over directions. It is 3.52 in the plane of a and b, and 2.88 along c. The density of states is averaged over much less than 0.1 eV, and a mean over that range differs from it.", "Scattering: λ = 0.97, and λ_tr = 0.82 with each collision counted by how much it turns the current. Half of λ_tr comes from phonons under 12.3 meV. The lifetime, by Drude's formula, is 5.31 fs.", "In μΩ cm, the resistivity is 1207 λ_tr over the square of the plasma energy in eV, times 0.98 for how fully 300 K excites the phonons, and times 0.96 for the rest: the current favours the states that scatter least, and the bands change within kT of the Fermi level. With only the temperature and the phonons' excitation changed, as in Ziman's formula, it rises by 0.348% per K at 300 K, and falls to 16.5 μΩ cm at 77 K, where that formula errs high. Half of the resistivity at 77 K comes from phonons under 10.4 meV.", "The mean free path, weighted by the current, is 3.08 nm. A square wire 8 nm wide along the best of three directions at right angles would have 87.4 μΩ cm, if its walls scatter every electron diffusely. Wires in other directions may differ: in our two tests on cubic metals, they gave up to 7% more in NiAl, and about twice as much in ReO₃.", "By Drude's formula, the resistivity is scaled from the plasma energy on the Fermi surface's mesh to the converged one. The mean free path isn't scaled, and its change with the mesh isn't given. With an eighth of the points on the mesh for the Fermi surface, the resistivity comes out 1% lower, and changes by up to 4% along single directions, and the wire's differs by under 1%. The density of states on the mesh for the Fermi surface is 3% below the converged one, so λ is probably about as much too low. The figure that is given for the states at the Fermi level is the converged one, and not the mesh's. The phonons' own mesh wasn't refined. At q = (0.5, 0, 0) and q = (0.5, 0, 0.5) in the reciprocal axes of the cell that is given, where a distortion would double the primitive cell, the phonons are merely interpolated, so an instability there could be missed.", "The remaining notes are on the crystal's structure and ground state.", "DFT often gives a metal weak moments that the real one lacks, so this one's may not be real."]}, "run_times": {"this_property": ["r²SCAN single point, 2 runs (6 atoms): 4 s (144 k-points) and 7 s (1,008 k-points) on 4 vCPUs (AMD EPYC).", "r²SCAN relaxation (6 atoms, 486 k-points, 7 steps): 15 s on 4 vCPUs (AMD EPYC).", "r²SCAN DFPT electron–phonon coupling with its ground state, Boltzmann resistivity and Eliashberg equations (6 atoms, 486 k-points, 18-point q-mesh, 9,216-point fine k- and q-mesh): 8.8 min on 60 vCPUs (Intel Xeon).", "Together these used 8.9 vCPU-hours."]}}